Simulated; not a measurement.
{"property": "capture of carriers at a defect's level", "host": "monoclinic HfO₂", "formula": "HfO2", "space_group": "P2_1/c", "defect": "Pd on a site of Hf", "symbol": "Pd_Hf", "level": "(-3/-4)", "series": ["Capture at the levels of Pd_Hf in monoclinic HfO₂", "Capture at the (-3/-4) level of Pd_Hf in monoclinic HfO₂, alone and with a neighbouring defect", "Capture at the (-3/-4) level of defects on a site of Hf in monoclinic HfO₂", "Capture at the (-3/-4) level of Pd on a cation's site, in several hosts"], "method": "Every value is calculated by DFT, and not measured, in our plane-wave PAW DFT code. Each is under its method's name: the screened hybrid HSE06; DD-r²SCAN, which is r²SCAN with a share of 1/ε∞ = 0.22 of unscreened exact exchange; the middle-range hybrid HISS; or plain r²SCAN, whose gap is too narrow. The cell has 144 sites, on r²SCAN's lattice, with one mean-value k-point and smooth cutoffs centred on 510 eV (HSE06 and HISS) and 540 eV (DD-r²SCAN and r²SCAN). Each charge's start came from a search of many sites, shapes and spins in r²SCAN and HSE06. HSE06 relaxed those starts. To find two states that a downhill path joins, one charge's structure is then given the other charge and relaxed. Each method relaxed both states at those spins, and followed each along the line through the minima, with closed shells kept unpolarised. Lower electronic states were searched for at both minima's structures, and not at the other points. The points take a looser SCF tolerance than the default, which moved a test's energy by under 0.2 meV. Where the carrier leaves its orbital on the defect, the difference of the two curves is extended as a straight line. Levels have Kumagai and Oba's correction (Phys. Rev. B 89, 195205), and count from that method's own band edges. The ions beyond the cell are added, as a second vibration that a point charge displaces, to the relaxation energies, Huang–Rhys factors, light, barriers and cross-sections. Cross-sections follow Alkauskas, Yan and Van de Walle (Phys. Rev. B 90, 075202), on each method's anharmonic curves. All take HSE06's electron–phonon coupling with the bands within 26 meV of the edge, uncorrected for the cell's charge, and a point charge's Sommerfeld factor at HSE06's harmonic mean mass. That analysis is by our own code. There is no spin–orbit coupling, dispersion term, vibrational entropy or narrowing of the gap by vibrations.", "lab_check": {"result": "This kind missed most of the marks that were set before it was compared with measurements. Only its levels passed. The figures are HSE06's, mostly for Si, Ge and GaN, and no gate oxide or silicon nitride was checked.", "levels": "Passed in HSE06 and DD-r²SCAN, and missed in the other two. 55 of 57 were found, and missed by 0.13 eV on average (10% of the gap), and by up to 0.67. DD-r²SCAN's missed by 0.13, HISS's by 0.18 and r²SCAN's by 0.28. Differences within a host missed by 0.14 eV, which is 90% of their mean size, though those over 0.2 eV had the right sign in 93% of pairs. The only three in oxides (Ga₂O₃ and ZnO) were all about 0.4 eV too shallow (34 to 71% of their depth). HSE06's gaps of GaN and AlN are 8% too narrow, and the other hybrids' 5 to 16% too wide. Oxides' gaps may be further off.", "relaxation_energies": "Missed. 20 were too large by 0.17 eV on average (53% of the measured mean), as an offset and not a factor, and the other hybrids' were larger still. In GaN about 0.07 eV of that comes from how the measured ones are defined. Changes within a host were good to 28%, and those over 0.1 eV had the right sign in 96% of pairs. Ten phonon energies were 37% too low, largely as they leave out the ions beyond the cell.", "light": "Missed. All 16 energies were too low, by 0.45 eV on average (17%; DD-r²SCAN's missed by 12% and HISS's by 11%) and by up to 1.3 in ZnO, though changes over 0.2 eV within a host all had the right sign. Ten widths in GaN were within 11% on average, but their order was unreliable.", "cross_sections": "Missed badly. 30 of 44 got a value. The 16 that release under three times their relaxation energy were off by a median factor of 10, and by up to 10⁵. The other 14 were off by a median factor of about 6,000, and by up to 10¹⁰ or more, nearly all too low, as were all 7 at attractive centres.", "barriers": "Missed. The cross-sections' own had a value for only 11, which missed by 0.02 eV on average, or as much as their size. Of the 16 classical barriers on the curves, 8 were under 0.1 eV, and the rest were 0.12 to 2.3 eV. So a high barrier or a small cross-section here doesn't show that the real capture is slow."}, "known_error": "A random sample, of 69 levels of 25 defects, was repeated in HSE06 in a cell about twice as large, at one k-point. In gaps over 2 eV the levels moved by 0.3% of the gap on average, the relaxation energies by 1.5% of their mean and the barriers by 5% of theirs. In narrower gaps those were 1.3%, 7% and 27%, the last mostly in a few cases. Cross-sections typically moved under twofold, but at worst by over 10⁵ (in Ge). By the later, fuller set of those repeats, about one in nine distances between the minima, and one in seven Huang–Rhys factors, moved by 10% or more. Searching 26 crossings in all coordinates changed their barriers by about 20% of their mean, and lowered 5 by over 0.1 eV. In a small cell, VASP's HSE06 repeated 172 sums of the two relaxation energies to 0.3% of their mean in the wider gaps, and to 0.5% in the narrower. In one more it ended in another electronic state, and was 55% higher. A barrier that rests on an extended curve is rough. Searching 47 defects again, with three times the random moves, found a state that was over 0.1 eV lower at 5 of their 154 stable charges (3%), all in oxides.", "definitions": "Q is the mass-weighted distance along the straight line from the higher charge's minimum (x = 0) to the lower's (x = 1). A charge's relaxation energy is its energy at the other's structure above its own minimum. Its phonon energy is from the cell's curvature along Q about that minimum, and its Huang–Rhys factor counts the phonons in its relaxation. A barrier on the curves is the least classical energy at which the two states meet, with the carrier at its band's edge. Tunnelling or a crossing off the line can make a real activation energy far lower, and a repulsive centre's field adds to it. Marcus's is (released − λ)²/4λ, for the mean relaxation energy λ, where the two are within twofold. A capture is inverted if it releases more than the final charge's relaxation energy. Light's energies are vertical ones, between the level and that band's edge. They're given where they lie in the gap and both charges keep the carrier on the defect, and don't show that it glows. A width is at half height, for a Gaussian. It takes one vibration along the line for all those in the cell, and so is narrower than they would give wherever soft and stiff ones both take part. A cross-section is for direct capture by many phonons alone, into one final structure, and is the coefficient over √(3kT/m), with the density-of-states mass. It leaves out capture through excited or hydrogen-like states, other vibrations, Auger capture and light, so a real one can be far larger. The carrier is taken to be in its band, though many oxides trap holes by themselves. A host's atom between the sites, with an empty site beside it, has sometimes just swung aside by about 1 Å, with its bonds whole. A small v is a vacancy.", "notes_with_values_in_HSE06_unless_they_name_another_method": ["In this host HSE06 traps a hole with no defect, about 0.11 eV from its band's edge. So a defect binds one only by as much as its level is deeper than that.", "Some of these results are doubtful; see the notes after them."], "band_gap_eV": {"HSE06": 5.72, "DD-r²SCAN": 6.58, "HISS": 6.58, "r²SCAN": 4.59}, "level_above_valence_band_eV": {"HSE06": 4.81, "DD-r²SCAN": 5.44, "HISS": 5.79, "r²SCAN": 3.9}, "distance_between_the_minima_u½Å": {"HSE06": 12.95, "DD-r²SCAN": 12.91, "HISS": 12.74, "r²SCAN": 13.13}, "longest_move_of_an_atom_Å": {"HSE06": 1.11, "DD-r²SCAN": 1.1, "HISS": 1.08, "r²SCAN": 1.13}, "part_of_each_relaxation_energy_from_ions_beyond_the_cell_eV": 0.28, "states": [{"charge": -3, "net_spin_μB": 1, "structure_in_HSE06": "One Pd lies 0.72 Å from a 7-fold site of Hf, with 4 O at 2.08 to 2.26 Å.", "relaxation_energy_eV": {"HSE06": 1.92, "DD-r²SCAN": 2.05, "HISS": 2.12, "r²SCAN": 1.82}, "phonon_energy_meV": {"HSE06": 21, "DD-r²SCAN": 21, "HISS": 21, "r²SCAN": 21}, "Huang_Rhys_factor": {"HSE06": 82.0, "DD-r²SCAN": 88.0, "HISS": 92.0, "r²SCAN": 76.0}}, {"charge": -4, "net_spin_μB": 0, "structure_in_HSE06": "One O lies between the sites, with 3 Hf at 1.98 to 2.75 Å, 1 Pd at 2.03 Å and 2 O at 2.39 to 2.57 Å. One Pd lies between the sites, with 2 O at 2.03 to 2.04 Å and 2 Hf at 2.65 to 2.79 Å. A 7-fold site of Hf is empty, 2.61 Å from the O and 1.38 Å from the Pd. A 3-fold site of O is empty, 1.06 Å from the O and 1.07 Å from the Pd. The two empty sites are 2.05 Å apart. Those two atoms are 2.03 Å apart.", "relaxation_energy_eV": {"HSE06": 1.93, "DD-r²SCAN": 1.98, "HISS": 2.07, "r²SCAN": 1.64}, "phonon_energy_meV": {"HSE06": 22, "DD-r²SCAN": 23, "HISS": 23, "r²SCAN": 22}, "Huang_Rhys_factor": {"HSE06": 77.0, "DD-r²SCAN": 78.0, "HISS": 82.0, "r²SCAN": 64.0}}], "electron_capture": {"reaction": "Pd_Hf(-3) + e⁻ → Pd_Hf(-4)", "centre": "repulsive", "energy_released_eV": {"HSE06": 0.91, "DD-r²SCAN": 1.14, "HISS": 0.79, "r²SCAN": 0.69}, "Marcus's_barrier_eV": {"HSE06": 0.13, "DD-r²SCAN": 0.09, "HISS": 0.2, "r²SCAN": 0.16}, "absorbed_light_that_frees_the_carrier_eV": {"HSE06": 2.83, "DD-r²SCAN": 3.2, "HISS": 2.91, "r²SCAN": 2.5}, "doubts_on_the_cross_section": "A point charge overstates the repulsion of so heavy or weakly screened a carrier.", "direct_multiphonon_cross_section_at_300_K_cm²": {"HSE06": "under 1e-24", "DD-r²SCAN": "under 1e-24", "HISS": "under 1e-24", "r²SCAN": "under 1e-24"}, "in_HSE06": {"coupling_eV_per_u½Å": 0.022, "coupling_taken_at": "Pd_Hf(-4)", "Sommerfeld_factor_at_300_K": 4.6e-06}}, "hole_capture": {"reaction": "Pd_Hf(-4) + h⁺ → Pd_Hf(-3)", "centre": "attractive", "energy_released_eV": {"HSE06": 4.81, "DD-r²SCAN": 5.44, "HISS": 5.79, "r²SCAN": 3.9}, "barrier_rests_on_an_extended_curve_in": "HISS", "barrier_on_the_curves_eV": {"HSE06": "not found, as too few points count", "DD-r²SCAN": "not found, as too few points count", "HISS": "over 2.5"}, "Marcus's_barrier_eV": {"HSE06": 1.08, "DD-r²SCAN": 1.45, "HISS": 1.63, "r²SCAN": 0.68}, "emitted_light_eV": {"HSE06": 2.89, "DD-r²SCAN": 3.38, "HISS": 3.67, "r²SCAN": 2.08}, "its_width_at_0_K_eV": {"HSE06": 0.4, "DD-r²SCAN": 0.41, "HISS": 0.41, "r²SCAN": 0.39}, "doubts_on_the_cross_section": "The coupling along the line is very weak, as it is where symmetry forbids it, so other vibrations, or a band just past the edge, may carry the capture. An attractive centre often captures much faster through its hydrogen-like states.", "direct_multiphonon_cross_section_at_300_K_cm²": {"HISS": "under 1e-24", "r²SCAN": "under 1e-24"}, "in_HSE06": {"coupling_eV_per_u½Å": 0.0023, "coupling_taken_at": "Pd_Hf(-4)", "Sommerfeld_factor_at_300_K": 60.0}}, "agreement_between_methods": {"the_level_lies": {"in the gap's upper half": "HSE06, DD-r²SCAN, HISS and r²SCAN"}, "the_lower_barrier_on_the_curves_is": {"the electron's": "HISS and r²SCAN"}, "the_electron's_capture_is": {"not inverted": "HSE06, DD-r²SCAN, HISS and r²SCAN"}, "the_hole's_capture_is": {"inverted": "HSE06, DD-r²SCAN, HISS and r²SCAN"}, "range_of_λ_among_the_hybrids_as_percent_of_its_mean": 8}, "atoms_in_HSE06": {"orbital_that_takes_the_carrier": "By Löwdin's projections at x = 0.5 and one k-point, which can make like atoms differ, it has 73% on Pd1 (mostly d), and 1% on the half of the atoms that is furthest from the defect.", "bonds_and_near_distances_that_change_most_Å_from_-3_to_-4": ["O3–Hf3 3.812 → 2.751", "O4–Pd1 2.256 → 3.285", "Hf2–Pd1 3.671 → 2.792", "Hf1–Pd1 3.517 → 2.646", "O2–Pd1 2.111 → 2.667", "O3–Pd1 2.143 → 2.026"], "columns": "atom | place at x = 0, in Å from the defect's middle | move to x = 1, in Å | moments at x = 0 and 1, in μB | Bader charges likewise", "nearest_atoms": ["Pd1 | 0.00 0.00 0.00 | 1.03 0.25 0.30 | 0.76 0.00 | 0.62 0.07", "O1 | 0.89 -1.88 0.03 | 0.00 0.13 -0.11 | 0.04 0.00 | -1.28 -1.27", "O2 | -1.04 1.61 -0.89 | 0.07 -0.08 0.00 | 0.04 0.00 | -1.34 -1.36", "O3 | 1.62 1.02 0.95 | -0.37 0.85 0.54 | 0.05 0.00 | -1.29 -1.23", "O4 | -1.55 -1.23 -1.09 | 0.02 -0.01 -0.04 | 0.07 0.00 | -1.36 -1.37", "Hf1 | 2.10 0.34 2.80 | -0.07 0.04 -0.05 | 0.01 0.00 | 2.75 2.66", "Hf2 | 2.66 2.52 0.24 | -0.06 0.04 -0.02 | 0.01 0.00 | 2.73 2.66", "O5 | 1.04 1.92 3.55 | -0.13 -0.22 0.30 | 0.00 0.00 | -1.37 -1.34", "Hf3 | -0.70 2.96 3.26 | 0.09 -0.07 -0.03 | 0.00 0.00 | 2.75 2.76"]}, "curves_in_HSE06": {"columns": "x | Q in u½Å | the cell's energy in eV above its own minimum, of Pd_Hf(-3) | of Pd_Hf(-4). Brackets mark a point that the curve leaves out, as one charge's electrons are changing their state there or before it, and a dash one that wasn't obtained.", "points": ["-0.47 | -6.07 | 2.636 | (3.965)", "-0.36 | -4.63 | 1.426 | 2.969", "-0.25 | -3.18 | 0.624 | 2.296", "-0.14 | -1.75 | 0.177 | 1.892", "0.00 | 0.00 | 0.000 | 1.650", "0.10 | 1.29 | 0.080 | 1.596", "0.20 | 2.59 | 0.289 | 1.598", "0.30 | 3.88 | 0.569 | 1.600", "0.40 | 5.18 | 0.857 | 1.538", "0.50 | 6.47 | 1.098 | 1.364", "0.60 | 7.77 | 1.268 | 1.074", "0.70 | 9.06 | 1.345 | 0.715", "0.80 | 10.36 | 1.352 | 0.363", "0.90 | 11.65 | 1.420 | 0.100", "1.00 | 12.95 | 1.636 | 0.000", "1.12 | 14.51 | 2.173 | 0.165", "1.23 | 15.92 | 2.945 | 0.603", "1.35 | 17.46 | 4.102 | 1.387", "1.48 | 19.18 | (5.661) | 2.581"]}, "host_crystal": {"primitive_cell_Å": ["5.1136 0.0000 -0.0068", "0.0000 5.1816 0.0000", "-0.8647 0.0000 5.2237"], "supercell_matrix": [[-1, 2, -1], [1, 2, 1], [2, -1, -1]], "nearest_image_Å": 12.4, "means_over_directions_in_r²SCAN": {"optical_permittivity": 4.55, "static_permittivity": 17.6, "mean_longitudinal_optical_phonon_meV": 83}, "masses_of_one_band_and_valley_in_HSE06": {"electron": {"density_of_states": 1.6, "harmonic_mean": 1.3}, "hole": {"density_of_states": 3.1, "harmonic_mean": 2.7}}}, "notes_on_the_results": {"notes_with_values_in_HSE06_unless_they_name_another_method": ["In Pd_Hf(-4), Pd has left its site.", "At the other charge's structure Pd_Hf(-4) has a lower electronic state than the one whose values are given: by 0.16 eV in HSE06 (net spin 2 μB), 0.22 eV in DD-r²SCAN (net spin 2 μB), 0.39 eV in HISS (net spin 2 μB) and 0.07 eV in r²SCAN (net spin 0 μB).", "When the lowest Pd_Hf(-4) was given a hole, it relaxed to a state 0.60 eV above the lowest Pd_Hf(-3).", "In HSE06, DD-r²SCAN and HISS an atom moves by over 0.6 Å, so one straight vibration describes the change only roughly.", "In r²SCAN a curve has a hump between the minima, so the straight line is a poor path, and its barriers, phonon energies and cross-sections may be far off."]}, "run_times": ["HSE06 relaxation and search for lower electronic states in our DFT code, 4 runs (144 atoms): 32 to 59 s each on one H100.", "HSE06 in our DFT code: both charges' relaxations, the points of both curves, and the searches for lower electronic states (144 atoms): 466 s on one H100.", "HSE06 relaxation of the perfect supercell, and band edges in the primitive cell, in our DFT code (144 atoms): 19 s on one H200.", "HSE06 electron–phonon couplings with the band edges in our DFT code (144 atoms): 83 s on one H100.", "DD-r²SCAN in our DFT code: both charges' relaxations, the points of both curves, and the searches for lower electronic states (144 atoms): 430 s on one H100.", "DD-r²SCAN relaxation of the perfect supercell, and band edges in the primitive cell, in our DFT code (144 atoms): 17 s on one H200.", "HISS in our DFT code: both charges' relaxations, the points of both curves, and the searches for lower electronic states (144 atoms): 392 s on one H100.", "HISS relaxation of the perfect supercell, and band edges in the primitive cell, in our DFT code (144 atoms): 49 s on one H200.", "r²SCAN in our DFT code: both charges' relaxations, the points of both curves, and the searches for lower electronic states (144 atoms): 3,423 s on 32 vCPUs (Intel Xeon).", "r²SCAN relaxation of the perfect supercell, and band edges in the primitive cell, in our DFT code (144 atoms): 20 s on 32 vCPUs (AMD EPYC)."]}